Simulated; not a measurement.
{"formula": "MnHfF6", "space_group": "R-3", "property": "lattice thermal conductivity", "of": {"temperature_K": 300}, "method": {"name": "the phonons' Boltzmann equation with three-phonon, four-phonon and isotope scattering but none by spins, and wave-like tunnelling between branches, on forces from r²SCAN+U", "program": "The DFT code, phono3py 4.13 and FourPhonon 1.3, with our own scripts for the force constants", "known_error": "In our test of r²SCAN near 300 K on 7 crystals with such strongly damped phonons, it was typically a factor of 1.4 from the measured value, and mostly too low. None of those was a metal or a magnet, or held hydrogen."}, "notes": ["The crystal is taken as perfectly ordered, and any mixing of its elements on one kind of site, as in a solid solution, would usually lower the conductivity, and greatly if their masses differ widely.", "The conductivity is a mean over directions, for the perfect lattice as it is at 0 K, whether or not that survives to this temperature.", "The force constants were fitted to the forces in 84 randomly displaced supercells, with Born charges found by perturbation theory with PBEsol+U, on the crystal as relaxed in that, with a U of 3.9 eV on Mn.", "The forces are those of the antiferromagnetic state that was calculated, at 0 K. Heat that the spins carry is left out, and so is their scattering of phonons. That scattering would lower the lattice's part, above all where the spins are disordered. In our test at 300 K, MnF₂, MnO and MnTe, and NiO and Fe₂O₃ with a U, came out at 0.7 to 1.4 times their measured conductivities, but Cr₂O₃ at 3.4 times.", "The strongest bonds set the cubic forces' share, which says little of a loosely held atom.", "The carriers' medians are weighted by the heat that each mode carries, and that of the free path needn't be the product of the other two. These medians follow whichever modes still carry the heat, so more scattering can raise them.", "Branches are counted from the lowest at each wavevector.", "The phonons' mesh has 1,089 wavevectors, and a listed mode's share of the heat is that of all its equivalent wavevectors together. The modes nearest Γ also stand for the longer waves that the mesh misses, so their shares, and those of the lowest frequencies, depend on the mesh. The four-phonon rates are sampled at random, so the lifetime and share of a mode that is scattered mostly that way can be far off.", "Tunnelling between branches is in the conductivity, and is left out of the shares of the heat and of the medians.", "The heat capacity and the diffusivity too are the vibrations' alone.", "Wavevectors q are in the reciprocal axes of the conventional cell.", "The values leave out spin–orbit coupling.", "The remaining notes are on the crystal's structure and ground state.", "In our tests on five chlorides and bromides, the gap in r²SCAN with a U was up to 1.5 eV too narrow. We have tested no fluoride, whose gap may be several eV too narrow.", "r²SCAN+U can choose the wrong magnetic order, or give one to a crystal that really has none."], "caution": "Some of these results are doubtful; see the notes after them.", "values": {"conductivity_W_per_m_K": 1.7, "conductivity_by_axis_W_per_m_K": {"a": 1.7, "b": 1.7, "c": 1.9}, "isotopically_pure_conductivity_W_per_m_K": 1.7, "conductivity_in_100_nm_grains_W_per_m_K": 1.6, "conductivity_by_axis_within_one_100_nm_grain_W_per_m_K": {"a": 1.6, "b": 1.6, "c": 1.8}, "frequency_below_which_heat_is_carried_in_100_nm_grains_cm-1": {"50%": 57, "90%": 215}, "percent_of_heat_by_the_lowest_three_branches_in_100_nm_grains": 70, "lattice_thermal_diffusivity_mm2_per_s": 0.79, "isochoric_heat_capacity_MJ_per_m3_K": 2.19, "heat_carriers": {"median_free_path_nm": 4.4, "median_speed_km_per_s": 2.1, "median_lifetime_ps": 1.9, "percent_of_heat_capacity_that_carries_half_the_heat": 4.9}, "frequency_below_which_heat_is_carried_cm-1": {"50%": 54, "90%": 210}, "percent_of_heat_by_frequency_cm-1": {"0 to 50": 43, "50 to 100": 33, "100 to 150": 7, "150 to 200": 7, "200 to 250": 6, "250 to 300": 2, "over 300": 3}, "percent_of_heat_by_branch": {"1": 34, "2": 24, "3": 14, "4": 2, "5": 2, "6": 2, "7 to 24": 22}, "modes_that_carry_the_most_heat": [{"branch": 2, "at": "q = (1/11, 0, 0)", "equivalent_wavevectors": 6, "frequency_cm-1": 14, "speed_km_per_s": 2.6, "lifetime_ps": 17, "percent_of_heat": 2.4}, {"branch": 1, "at": "q = (1/11, 0, 0)", "equivalent_wavevectors": 6, "frequency_cm-1": 11, "speed_km_per_s": 2.3, "lifetime_ps": 16, "percent_of_heat": 1.7}, {"branch": 1, "at": "q = (0, 1/11, 1/3)", "equivalent_wavevectors": 6, "frequency_cm-1": 16, "speed_km_per_s": 1.9, "lifetime_ps": 17, "percent_of_heat": 1.4}, {"branch": 3, "at": "q = (1/11, 0, 0)", "equivalent_wavevectors": 6, "frequency_cm-1": 18, "speed_km_per_s": 3.3, "lifetime_ps": 5.2, "percent_of_heat": 1.2}, {"branch": 2, "at": "q = (0, 1/11, 1/3)", "equivalent_wavevectors": 6, "frequency_cm-1": 18, "speed_km_per_s": 2.4, "lifetime_ps": 7.9, "percent_of_heat": 1.0}, {"branch": 1, "at": "q = (1/11, 0, 1/3)", "equivalent_wavevectors": 6, "frequency_cm-1": 14, "speed_km_per_s": 1.5, "lifetime_ps": 18, "percent_of_heat": 0.9}, {"branch": 3, "at": "q = (0, 0, 1/3)", "equivalent_wavevectors": 2, "frequency_cm-1": 24, "speed_km_per_s": 3.1, "lifetime_ps": 8.4, "percent_of_heat": 0.8}, {"branch": 3, "at": "q = (1/11, 0, 1/3)", "equivalent_wavevectors": 6, "frequency_cm-1": 30, "speed_km_per_s": 3.0, "lifetime_ps": 3.0, "percent_of_heat": 0.6}], "heat_capacity_weighted_anharmonic_linewidth_percent_of_frequency": 6.8, "cubic_forces_at_classical_thermal_displacements_percent_of_harmonic": 21, "four_phonon_percent_of_heat_carrying_phonons_scattering": 35, "tunnelling_percent_of_conductivity": 24}, "structure": {"cell": {"a": 5.602, "c": 14.299}, "sites": [["Mn", "3a", 0, 0, 0], ["Hf", "3b", 0, 0, 0.5], ["F", "18f", 0.0091, 0.4255, 0.2476]], "relaxed_in": "r²SCAN+U (U = 1.7 eV on Mn)", "starting_structure": "a guess, made by putting other elements into a structure that a learned potential had relaxed, and scaling its cell"}, "ground_state": {"method": "r²SCAN+U", "program": "dft", "energy_above_hull_meV_per_atom": 0, "magnetic_order": "antiferromagnetic"}, "notes_on_the_results": {"notes": ["The conductivity would be 49% higher without four-phonon scattering, and 2% lower in the relaxation-time approximation.", "Our own correction for the longest sound waves, which phono3py's mesh samples poorly, gives 4% of the conductivity.", "The grains' walls are taken to scatter every phonon. The conductivity in grains includes 0.41 W/(m K) of tunnelling, which was calculated again with the walls' scattering added to the modes' widths. The values by axis within one grain include tunnelling.", "Tunnelling isn't calculated again for the mean values without four-phonon scattering and with one isotope of each element, but is held at 0.41 W/(m K).", "By the fitted force constants, the lowest optical mode at Γ is 64 cm⁻¹, with 100% of its kinetic energy on F; and the lowest mode of the waves that double the cell, at q = (0, 1/2, 1), is 37 cm⁻¹, with 56% of its kinetic energy on Hf, 28% on F and 17% on Mn. Under 40 cm⁻¹ the fit can be off by tens of cm⁻¹, and can hide a weak instability. A mode can be low because its atoms are heavy, so these shares needn't show which atom is held most loosely.", "At 300 K its phonons are strongly damped. Heat then also shifts their frequencies, which is left out, and can change the value by a third or more.", "A separate calculation of its harmonic spectrum, by frozen waves, found no imaginary mode at its own wavevectors."]}, "run_times": {"this_property": ["Drawing of randomly displaced supercells: 2 s on 4 vCPUs (AMD EPYC).", "r²SCAN+U single point, 88 runs (spin-polarised): from 13 s (48 atoms, 6 k-points) to 60 s (80 atoms, 2×2×2 k-mesh) on 16 vCPUs, summing to 44 min.", "PBEsol+U single point (16 atoms, 32 k-points, spin-polarised): 11 s on 4 vCPUs (AMD EPYC).", "PBEsol+U relaxation, 2 runs (16 atoms, 32 k-points, spin-polarised): 13 s (2 steps) and 35 s (12 steps) on 4 vCPUs (AMD EPYC).", "PBEsol+U relaxation (16 atoms, 196 k-points, spin-polarised, 2 steps): 12 s on 16 vCPUs (AMD EPYC).", "PBEsol+U single point with band energies, 2 runs (16 atoms, 196 k-points, spin-polarised): 13 s (bands at 26 k-points) and 17 s (bands at 51 k-points) on 16 vCPUs (AMD EPYC).", "PBEsol+U DFPT permittivity and Born charges with their ground state (16 atoms, 32 k-points, spin-polarised): 83 s on 16 vCPUs (AMD EPYC).", "phono3py and FourPhonon, phonon Boltzmann transport with three-phonon scattering and randomly sampled four-phonon processes, after a fit of force constants to given forces (8 atoms, 1,089 three-phonon q-points): 3.7 min on 16 vCPUs (AMD EPYC).", "Together these used 13 vCPU-hours."]}}